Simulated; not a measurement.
{"formula": "Tl2YInCl6", "space_group": "R3", "property": "orbital make-up of the electronic states", "method": {"name": "r²SCAN+rVV10, with Löwdin's projections of the states", "program": "our DFT code", "known_error": "In our tests on 61 crystals, our DFT code and VASP agreed within 0.05 eV on a centre and 1 point on a share nine times in ten, but another choice of orbitals often changes a share by 10 to 60% of itself, and typically moves a centre by 0.1 eV, or by 0.3 for an early metal's d and 0.7 for a metal's p."}, "notes": ["Our DFT code projects the states on free atoms' orbitals, made orthogonal by Löwdin's method, and our own script averages over energy, so counts and shares are approximate.", "A shell's centre is the mean energy of the middle 80% of its filled states, over all its element's atoms, and its marks are the means around their 10% and 90% points. Its count includes its share of the bonds, so a formally empty shell has one too.", "Energies are from the valence-band top, and states are counted down to −17 eV. A shell may have gaps between its marks, so its centre is a mean and needn't be a level. Weight in a distant band can pull a mark far out, and the centre too.", "The shares of the highest filled and the lowest empty state are means over any states that are degenerate with them. Those within 0.3 eV can differ, since a flatter band nearby can outweigh that state.", "The rest of the states lies in shells that aren't named, such as most elements' outer s, or in no orbital, as between the atoms. Most metals' empty p shells aren't projected on, so their neighbours' counts and shares take in part of that weight.", "The d shell of Y is wide enough to take in part of the neighbours' states, so its weight in the filled states can be too high.", "These states are calculated without spin–orbit coupling, which would split In 5p and Tl 6p.", "The remaining notes are on the crystal's structure and ground state.", "The gap of a halide in r²SCAN+rVV10 is typically 25 to 35% too narrow, by our tests.", "With spin–orbit coupling a gap in r²SCAN+rVV10 is usually too narrow, so it needn't be nearer the real one than the gap without."], "caution": "The crystal's structure or ground state is in some doubt; see the notes after the results.", "structure": {"cell": {"a": 7.97, "c": 16.574}, "sites": [["Tl", "3a", 0, 0, 0], ["Tl", "3a", 0, 0, 0.4802], ["Y", "3a", 0, 0, 0.7275], ["In", "3a", 0, 0, 0.2471], ["Cl", "9b", 0.0259, 0.4158, 0.4753], ["Cl", "9b", 0.0817, 0.6801, 0.2946]], "relaxed_in": "r²SCAN+rVV10", "starting_structure": "a calculated one from the Alexandria database"}, "values": {"filled_shells": {"Tl 6s": {"electrons_per_atom": 1.9, "centre_eV": -3.85, "lower_mark_eV": -5.1, "upper_mark_eV": -1.3}, "Tl 6p": {"electrons_per_atom": 0.7, "centre_eV": null, "lower_mark_eV": null, "upper_mark_eV": -2.0}, "Y 4d": {"electrons_per_atom": 1.6, "centre_eV": null, "lower_mark_eV": null, "upper_mark_eV": -1.9}, "In 5s": {"electrons_per_atom": 1.9, "centre_eV": -1.85, "lower_mark_eV": -4.7, "upper_mark_eV": -0.1}, "In 5p": {"electrons_per_atom": 0.8, "centre_eV": null, "lower_mark_eV": null, "upper_mark_eV": -2.2}, "Cl 3p": {"electrons_per_atom": 5.4, "centre_eV": -2.6, "lower_mark_eV": -4.0, "upper_mark_eV": -1.6}}, "shares_within_0.3_eV_of_the_valence_band_top_percent": {"In 5s": 51, "Cl 3p": 40, "Y 4d": 3, "Tl 6s": 2, "Tl 6p": 2, "the rest": 3}, "shares_within_0.3_eV_of_the_conduction_band_bottom_percent": {"Tl 6p": 42, "In 5p": 34, "Cl 3p": 7, "Y 4d": 7, "Tl 6s": 2, "the rest": 8}, "shares_of_the_highest_filled_state_percent": {"In 5s": 47, "Cl 3p": 45, "Tl 6s": 5, "the rest": 3}, "shares_of_the_lowest_empty_state_percent": {"Tl 6p": 44, "In 5p": 30, "Cl 3p": 8, "Y 4d": 7, "Tl 6s": 4, "In 5s": 1, "the rest": 7}}, "ground_state": {"method": "r²SCAN+rVV10", "program": "our DFT code", "energy_above_hull_meV_per_atom": 60, "magnetic_order": "none"}, "notes_on_the_results": {"notes": ["Part of Tl 6p lies far down, among the s bands, which pull its lower mark down to −14.8 eV, and can pull its centre too, which comes out at −4.91 eV, so neither is given as a value.", "Part of Y 4d lies far down, among the s bands, which pull its lower mark down to −14.8 eV, and can pull its centre too, which comes out at −4.64 eV, so neither is given as a value.", "Part of In 5p lies far down, among the s bands, which pull its lower mark down to −14.8 eV, and can pull its centre too, which comes out at −5.43 eV, so neither is given as a value.", "The remaining notes are on the crystal's structure and ground state.", "The crystal's relaxation moved far from the starting structure."]}, "run_times": {"this_property": ["Our DFT code, r²SCAN+rVV10 single point with density of states (10 atoms, 4×4×4 k-mesh, 9×9×9 k-mesh for the density of states): 49 s on 16 vCPUs (Intel Xeon)."]}}